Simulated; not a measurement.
{"formula": "AgCuZnSiTe4", "space_group": "I-4", "property": "surface energy and band edges", "of": {"face": "(1 1 0)", "termination": "half a plane of AgCuTe2, with Te at 1.98 Å beneath it as cut"}, "method": {"name": "r²SCAN+rVV10 on a slab, with HSE06 for the band edges that are marked so", "program": "dft", "known_error": "In our tests on ten faces, ionisation energies were on average 0.4 eV off in HSE06 and 0.8 in r²SCAN, and up to 1.1 and 1.7 too low (MgO), and seven faces' affinities 0.3 and 0.4 eV off on average, and up to 0.9 and 1.2; the surface energy is untested."}, "notes": ["The cut leaves half of one plane on each side, and a face that ends in a whole plane can have very different values.", "The cut breaks 3.8 Ag–Te (2.72 Å), 3.8 Cu–Te (2.55 Å) and 3.8 Zn–Te (2.68 Å) bonds per nm², for the two new faces together.", "The slab is bare and stoichiometric. A learned potential (PET-OMat) chose its cut and starting positions, from which r²SCAN+rVV10 relaxed it, with its middle held. A reconstruction may have been missed.", "The remaining notes are on the crystal's structure and ground state.", "The ground state's two gaps alone don't show whether spin–orbit coupling has inverted the bands.", "r²SCAN+rVV10 puts Cu's and Ag's filled d levels too high, so such a compound's gap is typically 0.6 to 1.1 eV too narrow, and can close.", "With spin–orbit coupling a gap in r²SCAN+rVV10 is usually too narrow, unless the bands are inverted, so it needn't be nearer the real one than the gap without."], "caution": "Some of these results are doubtful; see the notes after them.", "structure": {"cell": {"a": 6.038, "c": 12.176}, "sites": [["Ag", "2a", 0, 0, 0], ["Cu", "2b", 0, 0, 0.5], ["Zn", "2c", 0, 0.5, 0.25], ["Si", "2d", 0, 0.5, 0.75], ["Te", "8g", 0.228, 0.2461, 0.6266]], "relaxed_in": "r²SCAN+rVV10", "starting_structure": "a calculated one from the Open Quantum Materials Database", "slab": {"atoms": 80, "thickness_A": 21.3, "surface_cell": {"a": 8.54, "b": 12.18, "gamma": 90.0}}}, "values": {"surface_energy_J_per_m2": 0.54, "ionisation_energy_eV": 5.13, "electron_affinity_eV": 4.67, "ionisation_energy_hse06_eV": 5.49, "electron_affinity_hse06_eV": 4.5, "gap_at_face_eV": 0.46, "tensile_surface_stress_averaged_over_directions_N_per_m": 0.7, "outer_atoms_move_out_from_slab_middle_A": {"Te": 0.04, "Cu": -1.97, "Ag": -0.6}}, "ground_state": {"method": "r²SCAN+rVV10", "program": "dft", "energy_above_hull_meV_per_atom": 28, "magnetic_order": "none"}, "notes_on_the_results": {"notes": ["Relaxing forms new Ag–Cu bonds of 2.51 Å.", "It moves Cu atoms by up to 2.3 Å, so the values are of a face that has rearranged, and may no longer end as it was cut.", "The surface energy isn't converged with thickness: a thinner slab gives 0.59 J/m².", "The surface stress isn't converged with thickness: a thinner slab gives 0.2 N/m.", "The values leave out spin–orbit coupling, which takes the crystal's gap from 0.46 to 0.29 eV, and can move both band edges. If it inverts the bands, the real face may have states that cross the gap.", "Another cut of this face, which the learned potential puts about as low or lower, wasn't calculated to the end or failed a check."]}, "run_times": {"this_property": ["The learned potential PET-OMat, first guess at the structure, which DFT may not use (8 atoms): 13 s on 4 vCPUs (AMD EPYC).", "The learned potential PET-OMat, screening and relaxations of candidate slabs, 3 runs (at most 128 atoms): from 53 s (1 face) to 3.4 min (14 faces) on 16 vCPUs, summing to 5.2 min.", "r²SCAN+rVV10 single point, 20 runs: from 21 s (24 atoms, 9 k-points, cell with vacuum) to 5.2 min (64 atoms, 40 k-points, cell with vacuum) on 16 vCPUs (AMD EPYC), summing to 32 min.", "r²SCAN+rVV10 single point, 7 runs: from 19 s (8 atoms, 150 k-points) to 2.2 min (16 atoms, 84 k-points) on 4 vCPUs, summing to 5.3 min.", "r²SCAN+rVV10 relaxation in a fixed cell (24 atoms, 16 k-points, cell with vacuum, 4 steps): 78 s on 4 vCPUs (Intel Xeon 6975P-C).", "r²SCAN+rVV10 relaxation in a fixed cell, 7 runs (cell with vacuum): from 44 s (32 atoms, 16 k-points, 5 steps) to 6.9 min (80 atoms, 6 k-points, 12 steps) on 16 vCPUs (AMD EPYC), summing to 15 min.", "r²SCAN+rVV10 single point with band energies, 4 runs (cell with vacuum): from 74 s (32 atoms, 25 k-points, bands at 20 k-points) to 5.4 min (80 atoms, 12 k-points, bands at 14 k-points) on 16 vCPUs (AMD EPYC), summing to 12 min.", "r²SCAN+rVV10 single point with band energies (8 atoms, 75 k-points, bands at 1 k-point): 10 s on 4 vCPUs (AMD EPYC).", "HSE06 single point with band energies (8 atoms, 75 k-points, bands at 2 k-points): 28 s on 16 vCPUs (AMD EPYC).", "HSE06 single point, 3 runs: from 58 s (8 atoms, 75 k-points) to 12 min (24 atoms, 9 k-points, cell with vacuum) on 16 vCPUs, summing to 23 min.", "HSE06 single point, 2 runs (48 atoms, cell with vacuum): 38 min (6 k-points) and 49 min (4 k-points) on 32 vCPUs (AMD EPYC).", "Together these used 70 vCPU-hours.", "These runs were for 5 cuts of its faces together."]}}